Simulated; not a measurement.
{"material": "HfO2 with uncompensated vacancies on 1.56% of the O sites, as a (001) film at +2% biaxial strain", "series": ["HfO2 with n uncompensated anion vacancies, in a cell of 32 formula units, as a (001) film at +2% strain: the number n changes", "Fluorite oxides with 1 uncompensated anion vacancy, in a cell of 32 formula units, as a (001) film at +2% strain: the host changes", "HfO2 with 1 uncompensated anion vacancy, in a cell of 32 formula units, as a (001) film: the strain changes"], "method": "Plane-wave PAW DFT in our DFT code, with static nuclei, in a neutral periodic cell of 32 formula units, Hf32O63. Structures were searched with the learned potential PET-MAD, which also proposed the steps, and relaxed on r²SCAN+rVV10's forces at the k-point (¼, ¼, ¼). Values in r²SCAN, PBEsol and LDA are each relaxed again in that functional, on its own lattice, and HSE06's are single points on the r²SCAN+rVV10 structures. Energies, gaps and charges are taken on four k-points that include Γ, after a search for lower electronic states, which also tries spin in the main method, and in the others if the gap is narrow. A gap is between the last filled and the first empty level there, a defect's included. The smooth cutoff is centred at 570 eV, or 510 eV in HSE06. The film is a bulk cell with no surfaces, whose plane is held at this strain from the same composition's stress-free polar phase (positive is tensile). It can stretch and shear out of that plane. The polar phase's long axis is a, its polar and spacer layers alternate along b, and its polar axis is c. Space groups are those of the pure oxides. Each phase was tested for a plateau by relaxing its atoms further, towards 0.001 eV/Å, and then its cell if they moved, and any fall of over 0.5 meV per formula unit was kept. Coordinations are Hoppe's effective ones, with their weighted bond lengths. Uncompensated vacancies were put in one at a time, and r²SCAN+rVV10 tried each on every distinct site of each stress-free phase. The search for the tetragonal phase leans against forms in which Hf and Zr lose their eighth bond, and of two searches for a sevenfold phase, one that keeps it whole is preferred to one that half collapses. Each rival phase is clamped to the same plane, in the lowest of the orientations that fit it best. The polar phase has the film's named orientation, and is listed again in its own lowest one, which is the fair match for its rivals. Lattices are in the first one's axes. The orientations that are tried follow the pure phase's shape and symmetry, so with dopants or vacancies an untried one can lie lower. The other methods keep the main one's orientations, which needn't be their lowest, as the functionals differ in how far they favour a denser one. A phase that wasn't found may last in an orientation that fits less well. Two cells' levels are lined up by the mean electrostatic potential at their O atoms. There is no vibrational, surface or interface energy.", "known_errors": ["The checks against measurements give mean differences, for r²SCAN+rVV10 unless another method is named. Our marks were set beforehand. A value's is in brackets, and changes between compositions or stresses have to be within 50% of their size, with 80% going the right way.", "The polar phase's lattice constants, against measured ones of HfO2 with Ce, Y or Zr and of ZrO2: 0.6% off on 16 values (mark 1%). This met our marks.", "The HSE06 gap, against a film of Hf0.5Zr0.5O2: 6% too high on 1 value (mark 10%). This met our marks.", "The tetragonal phase's energy over the monoclinic's at 0 K, against the heats of that change in hot HfO2 and ZrO2: 28% too high on 2 values (mark 30%); the change is 98% off. This missed our marks.", "Whether the dopants with which one lab found a high remanent polarisation (Y, La, Sr, Ba, Nd, Sm and Er) favour polar over monoclinic HfO2, at 6.25%, more than those with a low one (Al, Ga, In, Mg, Co and Ni): 42 of 42 pairs go the right way. This met our marks. The order within either group wasn't tested.", "Which way HfO2's phases move with more Y, Sr, Ba, Mg or Ce, against experiment: 5 of 6 go the right way. This met our marks. The wrong one is Mg's.", "Other dopants weren't checked, nor the effects of vacancies or strain.", "VASP's r²SCAN+rVV10 differs by 6% on 23 energies (of 36 meV per formula unit on average).", "In undoped crystals, on 33 energies (of 47 meV per formula unit on average), the differences from the RPA are 6% for r²SCAN+rVV10, 33% for r²SCAN, 13% for PBEsol, 35% for LDA and 50% for HSE06.", "A doped cell's stress-free phases are searched twice, the second time harder. So a lower form may remain.", "Another quasi-random arrangement of the dopants changed 84 energies between phases by 24% on average, and 28 meV per formula unit at most."], "energy_over_the_polar_phase_meV_per_formula_unit": {"monoclinic (P2₁/c)": {"r²SCAN+rVV10": -70.4, "r²SCAN": -88.8, "PBEsol": -86.3, "LDA": -75.6, "HSE06": -89.2, "methods_agree_on_the_sign": "yes"}, "antipolar orthorhombic (Pbca)": {"r²SCAN+rVV10": -25.5, "r²SCAN": -19.5, "PBEsol": -22.9, "LDA": -26.5, "HSE06": -14.3, "methods_agree_on_the_sign": "yes"}, "best-oriented polar": {"r²SCAN+rVV10": -10.9, "r²SCAN": -11.4, "PBEsol": -9.7, "LDA": -8.9, "HSE06": -9.0, "methods_agree_on_the_sign": "yes"}}, "lowest_of_these": {"r²SCAN+rVV10": "monoclinic", "r²SCAN": "monoclinic", "PBEsol": "monoclinic", "LDA": "monoclinic", "HSE06": "monoclinic"}, "changes": {"from": "HfO2 with uncompensated vacancies on 1.56% of the O sites, as a (001) film at 0% biaxial strain", "the monoclinic (P2₁/c) phase's energy over that of the polar phase in the film's named orientation, in meV per formula unit": {"r²SCAN+rVV10": -36.7, "r²SCAN": -40.5, "PBEsol": -36.9, "LDA": -36.2, "HSE06": -36.2, "methods_agree_on_the_sign": "yes"}, "the antipolar orthorhombic (Pbca) phase's energy over that of the polar phase in the film's named orientation, in meV per formula unit": {"r²SCAN+rVV10": -6.1, "r²SCAN": -4.1, "PBEsol": -6.0, "LDA": -7.5, "HSE06": -2.0, "methods_agree_on_the_sign": "too close to tell"}, "the best-oriented polar phase's energy over that of the polar phase in the film's named orientation, in meV per formula unit": {"r²SCAN+rVV10": -10.9, "r²SCAN": -11.4, "PBEsol": -9.7, "LDA": -8.9, "HSE06": -9.0, "methods_agree_on_the_sign": "yes"}, "the polar phase's gap, in eV": {"r²SCAN+rVV10": -0.1, "r²SCAN": -0.1, "PBEsol": -0.08, "LDA": -0.08, "HSE06": -0.11, "methods_agree_on_the_sign": "yes"}, "the polar phase's last filled and first empty levels, in eV": {"HSE06": [0.06, -0.05]}}, "phases": {"polar orthorhombic (Pca2₁)": {"search": "PET-MAD relaxed 1 start, of which 1 kept this phase, and r²SCAN+rVV10 refined 2.", "r²SCAN+rVV10": {"a_b_c_A": [5.334, 5.117, 4.976], "volume_per_cation_site_A3": 33.96, "by_element": {"Hf": {"coordination": 6.6, "bond_A": 2.143, "bader_charge_e": 2.7}, "O": {"coordination": 3.4, "bond_A": 2.143, "bader_charge_e": -1.37}}, "mean_anion_shifts_from_fluorite_A": {"tetragonal_along_a": 0.378, "polar_along_c": 0.276, "antipolar_along_c": 0.28}, "mean_stress_in_the_plane_GPa": 8.8, "rms_shift_from_the_pure_phase_A": 0.04}, "r²SCAN": {"a_b_c_A": [5.349, 5.13, 4.996], "angles_deg": [89.9, 90.1, 90.0]}, "PBEsol": {"a_b_c_A": [5.331, 5.117, 4.972]}, "LDA": {"a_b_c_A": [5.285, 5.076, 4.922]}, "gap_eV": {"r²SCAN+rVV10": 1.99, "r²SCAN": 1.98, "PBEsol": 1.64, "LDA": 1.59, "HSE06": 2.64}, "lowest_sites_found": [{"what": "anion vacancy", "bonded_sites": ["Hf", "Hf", "Hf", "Hf"]}]}, "monoclinic (P2₁/c)": {"search": "PET-MAD relaxed 2 starts, of which 2 kept this phase, and r²SCAN+rVV10 refined 3.", "r²SCAN+rVV10": {"a_b_c_A": [5.334, 5.117, 5.113], "angles_deg": [90.0, 99.7, 90.0], "volume_per_cation_site_A3": 34.39, "by_element": {"Hf": {"coordination": 6.6, "bond_A": 2.122, "bader_charge_e": 2.68}, "O": {"coordination": 3.4, "bond_A": 2.124, "bader_charge_e": -1.36}}, "mean_stress_in_the_plane_GPa": -0.1}, "r²SCAN": {"a_b_c_A": [5.349, 5.13, 5.127], "angles_deg": [90.0, 99.7, 90.0]}, "PBEsol": {"a_b_c_A": [5.331, 5.117, 5.114], "angles_deg": [90.0, 99.9, 90.0]}, "LDA": {"a_b_c_A": [5.285, 5.076, 5.07], "angles_deg": [90.0, 100.0, 90.0]}, "gap_eV": {"r²SCAN+rVV10": 2.01, "r²SCAN": 2.02, "PBEsol": 1.58, "LDA": 1.47, "HSE06": 2.7}, "last_filled_and_first_empty_levels'_shifts_from_the_polar_phase_eV": {"HSE06": [-0.12, -0.07]}, "lowest_sites_found": [{"what": "anion vacancy", "bonded_sites": ["Hf", "Hf", "Hf", "Hf"]}]}, "antipolar orthorhombic (Pbca)": {"search": "PET-MAD relaxed 2 starts, of which 2 kept this phase, and r²SCAN+rVV10 refined 3.", "r²SCAN+rVV10": {"a_b_c_A": [5.334, 5.117, 4.911], "volume_per_cation_site_A3": 33.51, "by_element": {"Hf": {"coordination": 6.7, "bond_A": 2.146, "bader_charge_e": 2.69}, "O": {"coordination": 3.4, "bond_A": 2.144, "bader_charge_e": -1.37}}, "mean_stress_in_the_plane_GPa": 8.0}, "r²SCAN": {"a_b_c_A": [5.349, 5.13, 4.928]}, "PBEsol": {"a_b_c_A": [5.331, 5.117, 4.91]}, "LDA": {"a_b_c_A": [5.285, 5.076, 4.865]}, "gap_eV": {"r²SCAN+rVV10": 1.98, "r²SCAN": 1.97, "PBEsol": 1.58, "LDA": 1.5, "HSE06": 2.65}, "last_filled_and_first_empty_levels'_shifts_from_the_polar_phase_eV": {"HSE06": [-0.07, -0.07]}, "lowest_sites_found": [{"what": "anion vacancy", "bonded_sites": ["Hf", "Hf", "Hf", "Hf"]}]}, "tetragonal (P4₂/nmc)": {"search": "PET-MAD relaxed 1 start, of which 0 kept this phase, and r²SCAN+rVV10 refined 1.", "not_found": "In r²SCAN+rVV10 it relaxed to a structure nearer to the monoclinic phase. It ended 0.04 Å rms from the pure monoclinic phase, with 0 atoms over 0.7 Å from its sites, and 7% of the way to the tetragonal phase. That end lies at -68.6 meV per formula unit from the polar phase."}, "non-polar orthorhombic (Pbcn)": {"search": "PET-MAD relaxed 2 starts, of which 0 kept this phase, and r²SCAN+rVV10 refined 1.", "not_found": "In r²SCAN+rVV10 it relaxed to a structure nearer to the polar phase. It ended 0.04 Å rms from the pure polar phase, with 0 atoms over 0.7 Å from its sites, and 6% of the way to the Pbcn phase. That end lies at -10.9 meV per formula unit from the polar phase."}, "best-oriented polar": {"search": "PET-MAD relaxed 2 starts, of which 2 kept this phase, and r²SCAN+rVV10 refined 3.", "r²SCAN+rVV10": {"a_b_c_A": [5.334, 5.117, 4.955], "volume_per_cation_site_A3": 33.81, "by_element": {"Hf": {"coordination": 6.6, "bond_A": 2.139, "bader_charge_e": 2.69}, "O": {"coordination": 3.4, "bond_A": 2.139, "bader_charge_e": -1.37}}, "mean_stress_in_the_plane_GPa": 6.9}, "r²SCAN": {"a_b_c_A": [5.349, 5.13, 4.972]}, "PBEsol": {"a_b_c_A": [5.331, 5.117, 4.952]}, "LDA": {"a_b_c_A": [5.285, 5.076, 4.907]}, "gap_eV": {"r²SCAN+rVV10": 2.01, "r²SCAN": 2.0, "PBEsol": 1.65, "LDA": 1.58, "HSE06": 2.67}, "last_filled_and_first_empty_levels'_shifts_from_the_polar_phase_eV": {"HSE06": [-0.04, -0.01]}}}, "r²SCAN+rVV10_structure_of_the_polar_phase": {"cell_A": [[10.669, 0.0, 0.0], [0.0, 10.234, 0.0], [-0.017, 0.013, 9.952]], "fractional_positions": {"Hf": "0.0181 0.0076 0.0019; 0.0172 0.0082 0.4976; 0.9811 0.2453 0.2519; 0.9833 0.2422 0.7505; 0.0162 0.5079 0.9993; 0.0161 0.5090 0.5011; 0.9843 0.7427 0.2498; 0.9844 0.7433 0.7508; 0.2361 0.0086 0.2455; 0.2345 0.0068 0.7495; 0.2641 0.2393 0.0004; 0.2666 0.2423 0.4990; 0.2341 0.5072 0.2501; 0.2339 0.5072 0.7503; 0.2663 0.7412 0.9994; 0.2658 0.7431 0.4994; 0.5164 0.0072 0.9998; 0.5152 0.0080 0.4998; 0.4835 0.2422 0.2501; 0.4836 0.2421 0.7509; 0.5157 0.5070 0.9997; 0.5156 0.5081 0.5005; 0.4835 0.7416 0.2497; 0.4847 0.7420 0.7500; 0.7338 0.0072 0.2510; 0.7344 0.0080 0.7499; 0.7665 0.2422 0.9997; 0.7652 0.2420 0.5008; 0.7332 0.5086 0.2507; 0.7341 0.5076 0.7506; 0.7665 0.7420 0.9999; 0.7661 0.7424 0.5006", "O": "0.1147 0.1427 0.3663; 0.1362 0.1432 0.6242; 0.1144 0.1456 0.8821; 0.0673 0.4075 0.1781; 0.1826 0.4093 0.4302; 0.0664 0.4093 0.6805; 0.1833 0.4090 0.9302; 0.1365 0.6425 0.1246; 0.1129 0.6425 0.3743; 0.1372 0.6428 0.6246; 0.1136 0.6418 0.8743; 0.0679 0.9113 0.1810; 0.1826 0.9097 0.4309; 0.0662 0.9104 0.6797; 0.1831 0.9071 0.9273; 0.3860 0.1066 0.1248; 0.3640 0.1077 0.3748; 0.3866 0.1078 0.6247; 0.3633 0.1064 0.8745; 0.3137 0.3378 0.1818; 0.4330 0.3413 0.4296; 0.3169 0.3409 0.6794; 0.4331 0.3390 0.9317; 0.3863 0.6057 0.1245; 0.3629 0.6076 0.3744; 0.3871 0.6083 0.6245; 0.3637 0.6069 0.8743; 0.3170 0.8393 0.1787; 0.4332 0.8408 0.4292; 0.3171 0.8416 0.6794; 0.4337 0.8402 0.9298; 0.6379 0.1416 0.1245; 0.6129 0.1426 0.3747; 0.6364 0.1424 0.6248; 0.6135 0.1421 0.8747; 0.5656 0.4092 0.1803; 0.6830 0.4094 0.4305; 0.5664 0.4090 0.6804; 0.6827 0.4086 0.9299; 0.6366 0.6426 0.1246; 0.6129 0.6426 0.3749; 0.6372 0.6421 0.6247; 0.6136 0.6420 0.8745; 0.5667 0.9088 0.1800; 0.6830 0.9093 0.4298; 0.5668 0.9089 0.6795; 0.6833 0.9088 0.9296; 0.8916 0.1108 0.1241; 0.8626 0.1082 0.3746; 0.8870 0.1076 0.6241; 0.8635 0.1076 0.8742; 0.8150 0.3421 0.1798; 0.9327 0.3417 0.4318; 0.8167 0.3405 0.6806; 0.9321 0.3419 0.9289; 0.8870 0.6078 0.1249; 0.8631 0.6085 0.3747; 0.8871 0.6082 0.6250; 0.8633 0.6073 0.8746; 0.8175 0.8421 0.1793; 0.9328 0.8418 0.4294; 0.8167 0.8409 0.6804; 0.9343 0.8391 0.9314"}}, "run_times": ["one phase's search with PET-MAD, and its r²SCAN+rVV10 relaxations in our DFT code, 5 runs (96 atoms): 79 to 106 s each on 4 vCPUs (AMD EPYC).", "r²SCAN+rVV10 single points in our DFT code with a vacancy on each distinct site, and relaxations with steps from PET-MAD, 5 runs (95 atoms): 185 to 441 s each on 4 vCPUs (AMD EPYC).", "tighter r²SCAN+rVV10 relaxations of the phases in our DFT code, 5 runs (95 atoms): 63 to 476 s each on 8 vCPUs (AMD EPYC, Intel Xeon).", "one phase's r²SCAN+rVV10 relaxations in our DFT code as a clamped film, with starts and steps from PET-MAD, 6 runs (95 atoms): 266 to 635 s each on 8 vCPUs (AMD EPYC, Intel Xeon).", "r²SCAN+rVV10 single points in our DFT code, with a search for lower electronic states and Bader charges (95 atoms): 3,125 s on 8 vCPUs (AMD EPYC).", "the phases, bands and saddle relaxed again in r²SCAN, in our DFT code, with steps from PET-MAD (95 atoms): 6,744 s on 8 vCPUs (AMD EPYC).", "tighter r²SCAN relaxations of the phases in our DFT code (95 atoms): 310 s on 8 vCPUs (AMD EPYC).", "r²SCAN single points in our DFT code, with a search for lower electronic states (95 atoms): 1,396 s on 8 vCPUs (Intel Xeon).", "the phases, bands and saddle relaxed again in PBEsol, in our DFT code, with steps from PET-MAD (95 atoms): 2,702 s on 8 vCPUs (AMD EPYC).", "tighter PBEsol relaxations of the phases in our DFT code (95 atoms): 662 s on 8 vCPUs (Intel Xeon).", "PBEsol single points in our DFT code, with a search for lower electronic states (95 atoms): 360 s on 8 vCPUs (Intel Xeon).", "the phases, bands and saddle relaxed again in LDA, in our DFT code, with steps from PET-MAD (95 atoms): 3,542 s on 8 vCPUs (AMD EPYC).", "tighter LDA relaxations of the phases in our DFT code (95 atoms): 194 s on 8 vCPUs (Intel Xeon).", "LDA single points in our DFT code, with a search for lower electronic states (95 atoms): 156 s on 8 vCPUs (AMD EPYC).", "HSE06 single points in our DFT code, with a search for lower electronic states (95 atoms): 3,048 s on 16 vCPUs (AMD EPYC)."]}